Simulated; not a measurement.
{"formula": "TlPb2NpO8", "space_group": "Cmmm", "property": "magnetic ground state among collinear orders", "method": {"name": "r²SCAN", "program": "dft", "known_error": "On compounds of Ce, Yb and the actinides in our tests, it told rightly whether a magnet has a net moment or is an antiferromagnet in 29 of 41, and gave moments to 30 of 43 that have no magnetic order."}, "notes": ["The moments are spins alone, and a site's is that within a sphere whose radius is about 0.4 of its atom's shortest bond.", "A label such as O3 counts that element's sites, in the structure's order.", "The values with spin–orbit coupling rest on a further run, with no atom moved and the spins started along c. All the others leave it out. A small change in an actinide's spin doesn't show that the coupling matters little.", "A partly filled 5f shell has several states in r²SCAN, and a calculation can end in one that is up to 0.1 eV per atom above the lowest, with another gap and another ranking of the magnetic orders.", "The moments on neptunium are the spins alone, without the orbital moment, which opposes the spin and is usually as large or larger. The real moments on neptunium, and their order, may be quite different, or they may vanish.", "r²SCAN can give a metal moments that are too large, or that the real one lacks, and can choose the wrong order."], "caution": "Some of these results are doubtful; see the notes after them.", "structure": {"cell": {"a": 7.063, "b": 7.224, "c": 6.935}, "sites": [["Tl", "2a", 0, 0, 0], ["Pb", "4l", 0, 0.5, 0.2502], ["Np", "2d", 0, 0, 0.5], ["O", "4g", 0.3043, 0, 0], ["O", "4h", 0.3003, 0, 0.5], ["O", "8n", 0, 0.1915, 0.2807]], "relaxed_in": "r²SCAN", "starting_structure": "a calculated one from the Alexandria database"}, "values": {"magnetic_order": "ferromagnetic", "kind_of_order_is_decided_in_this_method": true, "net_moment_μB_per_formula_unit": 1.25, "magnetisation_T": 0.082, "site_moments_μB": {"Np": 1.1, "O3": -0.04}, "spin_polarisation_at_fermi_level_percent": -12, "with_spin_orbit": {"sizes_of_spin_moments_μB": {"Np": 1.02}, "net_spin_moment_μB_per_formula_unit": 1.17}, "without_it_on_the_same_k_points": {"sizes_of_spin_moments_μB": {"Np": 1.11}, "net_spin_moment_μB_per_formula_unit": 1.25}, "list_of_orders": [{"order": "parallel spins", "energy_meV_per_magnetic_atom": 0}, {"order": "spins opposed in all of the Np–Np pairs at 5.05 Å and all at 6.93 Å", "energy_meV_per_magnetic_atom": 0.5}, {"order": "spins opposed in none of the Np–Np pairs at 5.05 Å and all at 6.93 Å", "energy_meV_per_magnetic_atom": 1.4}, {"order": "spins opposed in half of the Np–Np pairs at 5.05 Å and none at 6.93 Å", "energy_meV_per_magnetic_atom": 8.1}]}, "ground_state": {"method": "r²SCAN", "program": "dft", "energy_above_hull_meV_per_atom": 72}, "notes_on_the_results": {"notes": ["By their coarse meshes of k-points, the list's energies can be several meV off.", "The polarisation is averaged over about 0.1 eV, and is negative since it favours the minority spin.", "This is the lowest state found from eight collinear starts. The list's distances and energies, per Np, are from rougher runs with fewer k-points, on the structure relaxed from parallel spins. With the full k-points, and relaxed only where that promised a gain, the best other state lies 6.6 meV per Np higher. The list leaves out further states, from +10.0 up.", "r²SCAN puts the filled 5f levels of neptunium too high and the empty ones too low, which can close a gap, and then makes its magnetic order and spin polarisation unreliable. Such salts are usually insulators, so the real crystal may well have a gap."]}}